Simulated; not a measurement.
{"formula": "Sc2InSb", "space_group": "I-4m2", "property": "Bader charges", "method": {"name": "r²SCAN, with Bader's analysis of the density", "program": "our DFT code", "known_error": "In our tests on over 100 crystals, our DFT code's and VASP's mean charges of an element differed by 0.01 e in the median, and by about 0.3 e at most, in perchlorates, where our DFT code's match a calculation with all the electrons."}, "notes": ["A Bader charge is not an oxidation state: in a salt it's usually smaller, and in an alloy it also counts how the atoms share the space.", "Our own script averages the atoms' charges, and gives any maximum of the density on a bond between two like atoms of a non-metal or metalloid to those atoms.", "Electrons between the atoms, as in an electride, count as an atom's unless the density has a maximum there.", "The values leave out spin–orbit coupling."], "structure": {"cell": {"a": 4.215, "c": 10.246}, "sites": [["Sc", "2a", 0, 0, 0], ["Sc", "2c", 0, 0.5, 0.25], ["In", "2b", 0, 0, 0.5], ["Sb", "2d", 0, 0.5, 0.75]], "relaxed_in": "r²SCAN", "starting_structure": "a calculated one from the Alexandria database"}, "values": {"mean_charges_e": {"Sc": 1.36, "In": -1.21, "Sb": -1.52}, "mean_basin_volumes_Å3": {"Sc": 13.2, "In": 30.4, "Sb": 34.2}}, "ground_state": {"method": "r²SCAN", "program": "our DFT code", "energy_above_hull_meV_per_atom": 140, "magnetic_order": "none"}, "run_times": {"this_property": ["Our DFT code, r²SCAN single point with Bader charges (4 atoms, 2,304 k-points): 24 s on 4 vCPUs (Intel Xeon)."]}}